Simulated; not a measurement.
{"formula": "Y4Sn3", "space_group": "I-43d", "property": "Mössbauer parameters", "of": {"nucleus": "119Sn"}, "method": {"name": "r²SCAN", "program": "dft", "known_error": "In our tests its isomer shifts missed 27 measured ones by 0.12 mm/s on average, and its splittings were typically a quarter off, and too large for tin(II)."}, "notes": ["The parameters are for atoms at rest. Velocities are for the γ ray of 23.87 keV. The splitting has the sign of eQVzz, for the excited level's tabulated quadrupole moment Q of −132 mb (Stone, IAEA, INDC(NDS)-0833, 2021).", "The isomer shift is against CaSnO₃ or SnO₂, from the density at the nucleus by a straight line that is fitted to the measured shifts of 27 sites. How well it ranks similar crystals hasn't been tested.", "Spin–orbit coupling is left out, which can move the gradients at and beside Sn. In our tests it moved some heavy elements' by next to nothing, and Bi's in Bi₂Se₃ by over half."], "caution": "The crystal's structure or ground state is in some doubt; see the notes after the results.", "structure": {"cell": {"a": 9.3}, "sites": [["Y", "16c", 0.0699, 0.0699, 0.0699], ["Sn", "12a", 0.375, 0, 0.25]], "relaxed_in": "r²SCAN", "starting_structure": "a calculated one from the Open Quantum Materials Database"}, "values": {"sites": {"Sn": {"isomer_shift_mm_per_s": 1.82, "quadrupole_splitting_mm_per_s": -0.62, "Vzz_1e21_V_per_m2": 7.47, "asymmetry": 0, "Vzz_axis": "along ⟨100⟩"}}}, "ground_state": {"method": "r²SCAN", "program": "dft", "energy_above_hull_meV_per_atom": 0, "magnetic_order": "none"}, "notes_on_the_results": {"notes": ["By Löwdin's projections, Sn's valence shell holds 1.38 s and 3.36 p electrons, of which the p orbital along the axis of Vzz holds 1.09 electrons, and the two across it 1.13 each on average. These counts move charge from anions to cations, so they compare only between sites with like neighbours, and to about 0.03 electron. In our tests an imbalance of under 0.2 electron followed the gradient poorly. In a few test crystals an s electron was worth about +3.6 mm/s of shift, and a p electron −0.4.", "The remaining notes are on the crystal's structure and ground state.", "The ground state's bands, in r²SCAN, touch or overlap only slightly, and that functional can close a real gap."]}, "run_times": {"this_property": ["r²SCAN single point with electric field gradients, 2 runs (14 atoms): 21 s (6×6×6 k-mesh) and 33 s (8×8×8 k-mesh) on 4 vCPUs (AMD EPYC).", "r²SCAN single point (14 atoms, 6×6×6 k-mesh): 24 s on 4 vCPUs (AMD EPYC).", "Together these used 5.2 vCPU-minutes."]}}